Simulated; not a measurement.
{"formula": "BaPdH4", "space_group": "Cmcm", "property": "band gap", "method": {"name": "HSE06, without phonons or spin–orbit coupling", "program": "dft", "known_error": "In our tests HSE06 closed several narrow gaps, of up to 0.3 eV, and an optical one of 0.75 eV. A zero can also be false where the real crystal has a lower symmetry."}, "structure": {"cell": {"a": 3.989, "b": 13.252, "c": 5.598}, "sites": [["Ba", "4c", 0, 0.367, 0.25], ["Pd", "4c", 0, 0.0896, 0.25], ["H", "4a", 0, 0, 0], ["H", "4c", 0, 0.5854, 0.25], ["H", "8f", 0, 0.1807, 0.0367]], "relaxed_in": "r²SCAN", "starting_structure": "a calculated one, made by putting other elements into a structure from the Materials Project or the Crystallography Open Database and relaxing it with the learned potential PET-OMat"}, "values": {"band_gap_eV": 0.0}, "ground_state": {"method": "r²SCAN", "program": "dft", "energy_above_hull_meV_per_atom": 44, "band_gap_eV": 0.0, "magnetic_order": "none"}, "run_times": {"this_property": ["HSE06 single point with band energies (12 atoms, 135 k-points, bands at 5 k-points): 43 s on 16 vCPUs (Intel Xeon).", "HSE06 single point (12 atoms, 135 k-points): 14 s on 16 vCPUs (Intel Xeon).", "Together these used 15 vCPU-minutes."]}}